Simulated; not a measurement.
{"formula": "CaZnF4", "space_group": "I4_1/a", "property": "doping limits", "method": {"name": "r²SCAN supercells of the charged native defects, at one k-point, corrected for their size, and set against HSE06's band edges", "program": "VASP 6.6.1, with our DFT code for the band edges and the permittivity, and pydefect 0.10.1 for the correction", "known_error": "Where two crystals' limits differed by 0.75 eV or more, the one with the lower value had reached the higher measured carrier density in 26 of 26 p-type pairs, mostly against three oxides, and 36 of 47 n-type ones, and in wide gaps the limits can be too hopeful by 0.7 eV or more."}, "notes": ["The limits are from vacancies of Ca, Zn and F; the vacancy of a whole ZnF₄ ion; interstitial Ca, Zn and F; the antisites F on Ca, F on Zn, Ca on F and Zn on F. Net charges are in brackets, with any spin. With its electrons paired, each is taken at its usual charges, or, if it has none, at growing charges of both signs, up to one that is too great for it, and beyond 4 only as far as its ions' full charges lead. Unpaired electrons are tried where one of those states has a level for them. A listed state needn't be the defect's stable one anywhere in the gap, and at a high charge may include carriers that the host traps beside it. No molecular ion was calculated as an interstitial. The supercell has 60 atoms, and its images lie 10.0 Å apart. There, at one mean-value k-point, away from Γ, VASP relaxed 61 defect structures with PBEsol, and then, with r²SCAN, each defect's best at each charge that it held. A relaxation stops, often at its first step in the second functional, once it is predicted to gain under 4 meV more in the first or 8 meV in the second, and that gain is counted. One that runs out of steps may have up to 50 meV left. The size correction (after Kumagai and Oba) uses a static permittivity of 10.9 to 13.0 by axis.", "A limit is the Fermi level at which the first of these native defects costs nothing, and says nothing of whether a dopant dissolves or is shallow. The growth may be as rich in F as the element is at 0 K, and isn't limited by the hot gas.", "The remaining notes are on the crystal's structure and ground state.", "The gap of a halide in r²SCAN is typically 25 to 35% too narrow, by our tests."], "caution": "Some of these results are doubtful; see the notes after them.", "structure": {"origin_choice": 2, "cell": {"a": 5.256, "c": 10.988}, "sites": [["Ca", "4a", 0, 0.25, 0.125], ["Zn", "4b", 0, 0.25, 0.625], ["F", "16f", 0.1795, 0.0095, 0.2857]], "relaxed_in": "r²SCAN", "starting_structure": "a measured one from the Crystallography Open Database"}, "values": {"host_band_gap_eV": 7.75, "p_type_limit_above_valence_band_eV": null, "n_type_limit_below_conduction_band_eV": 1.63, "growth_for_these_limits": "the best for each doping", "are_only_lower_bounds": true}, "ground_state": {"method": "r²SCAN", "program": "our DFT code", "energy_above_hull_meV_per_atom": 13, "magnetic_order": "none"}, "notes_on_the_results": {"notes": ["Aligned by the mean electrostatic potential, HSE06's valence-band top lies 1.22 eV below r²SCAN's, and its conduction-band bottom 0.50 eV above r²SCAN's, whose gap is 6.03 eV with the supercell's settings. The chemical potentials are bounded by the crystal's competing phases, calculated in our DFT code with r²SCAN at 0 K. Any lower form of its own formula is ignored. These energies put the crystal 13 meV per atom above its competing phases of other formulas, which is within the functional's error, so it is taken as level with them, which narrows the chemical potentials' range or fixes them.", "p-type limit: not settled, since the whole cell rearranged around one form of Ca on F (3+) and one form of Zn on F (3+), which might pin first. The structures that did settle put it at 0.38 eV or more, counted from the valence-band top into the gap. With the Fermi level at that value, interstitial Zn (2+) costs nothing. This is with chemical potentials, counted from the elements at 0 K, of −12.73 eV for Ca, −7.77 eV for Zn and 0.00 eV for F, in equilibrium with F₂, solid CaF₂ from the Materials Project and solid ZnF₂ from the Materials Project.", "In that growth, with the Fermi level at the valence-band top, the formation energies, in the order in which the donors would pin it, are −0.77 eV for interstitial Zn (2+), −0.52 eV for interstitial Ca (2+), −0.25 eV for the F vacancy (+), −0.61 eV for Zn on F (3+), −0.38 eV for the ZnF₄ vacancy (2+), −0.10 eV for interstitial F (+), 0.03 eV for Zn on F (4+, spin 1/2), 1.07 eV for Ca on F (3+), 4.73 eV for Zn on F (2+, spin 1/2), 2.81 eV for F on Ca (+, spin 1), 8.94 eV for Zn on F (+) and 11.67 eV for Ca on F (+). Where a defect costs more at a greater charge, by these energies it never takes that charge with the Fermi level in the gap. For a lower form of Ca on F (+) and Ca on F (2+) there is only a rough estimate from PBEsol, by which each would pin the Fermi level later. Interstitial Zn (2+) has 6 F at 1.95 to 2.07 Å, and one Zn atom has moved 0.9 Å away from it.", "n-type limit: 1.63 eV, counted from the conduction-band bottom into the gap. With the Fermi level there, the Ca vacancy (2−) costs nothing. This is with chemical potentials, counted from the elements at 0 K, of −4.96 eV for Ca, 0.00 eV for Zn and −3.89 eV for F, in equilibrium with elemental Zn, solid CaF₂ from the Materials Project and solid ZnF₂ from the Materials Project.", "In that growth, with the Fermi level at the conduction-band bottom, the formation energies, in the order in which the acceptors would pin it, are −3.25 eV for the Ca vacancy (2−), −4.56 eV for F on Ca (3−), −2.77 eV for the Zn vacancy (2−), −1.38 eV for interstitial F (−), −0.26 eV for the F vacancy (−), 1.54 eV for F on Zn (2−, spin 1/2), 2.15 eV for F on Ca (2−, spin 1/2), 2.27 eV for Zn on F (−), 3.81 eV for the Ca vacancy (−, spin 1/2), 6.79 eV for F on Zn (−) and 7.13 eV for F on Ca (−). For the Zn vacancy (−), F on Zn (3−), Ca on F (−) and Zn on F (3−) there is only a rough estimate from PBEsol, by which each would pin the Fermi level later. Around the Ca vacancy (2−), its 8 nearest F (at first 2.32 to 2.37 Å away) move about 0.25 Å outwards.", "HSE06 often falls short in a gap this wide. DD-RSH-CAM, a hybrid whose exact exchange follows the crystal's screening in r²SCAN, puts the band edges 11.9 eV apart, by our DFT code and without spin–orbit coupling. With its edges in place of HSE06's, the same defects would give an n-type limit of 2.69 eV. That can't be trusted across so large a difference, but the limits from HSE06 are probably too hopeful.", "The F vacancy (2+), the ZnF₄ vacancy (3+), interstitial Zn (3+), F on Ca (3+), F on Ca (2+) and F on Zn (+) are left out, since each doesn't hold that charge here, and takes electrons from the valence band or from distant atoms. Ca on F (3−) is left out, since it doesn't hold that charge here, and gives electrons to the conduction band or to distant atoms. Whether a defect holds a charge was tested only in PBEsol or r²SCAN, so a state that is left out might be held with the Fermi level between r²SCAN's band edge and HSE06's. A hole or an electron in a wide orbital that is made of a band's own states is taken to move with that band's edge from r²SCAN to HSE06. The formation energies above include that change, which is 2.45 eV for F on Ca (+, spin 1), 1.22 eV for Zn on F (4+, spin 1/2), 1.22 eV for the Ca vacancy (−, spin 1/2) and 1.22 eV for F on Ca (2−, spin 1/2).", "The remaining notes are on the crystal's structure and ground state.", "Learned potentials relaxed some other structures of this formula and put them higher, and DFT didn't calculate them, so one may still be lower."]}, "run_times": {"this_property": ["Our DFT code, r²SCAN single point (12 atoms, 75 k-points): 7 s on 4 vCPUs (AMD EPYC).", "Our DFT code, HSE06 single point (12 atoms, 32 k-points): 13 s on 16 vCPUs (AMD EPYC).", "Our DFT code, r²SCAN single point with band energies (12 atoms, 128 k-points, bands at 4 k-points): 6 s on 4 vCPUs (AMD EPYC).", "Our DFT code, r²SCAN DFPT Γ-point phonons, permittivity and Born charges with their ground state (12 atoms, 75 k-points, further k-points of its own for the field's response): 14 s on 16 vCPUs (AMD EPYC).", "pydefect, finite-size charge corrections, 85 runs: 2 to 4 s each on 4 vCPUs, summing to 3.2 min.", "Our DFT code, r²SCAN DFPT permittivity and Born charges with their ground state (12 atoms, 75 k-points, further k-points of its own for the field's response): 8 s on 16 vCPUs (AMD EPYC).", "Our DFT code, RPA@r²SCAN dielectric matrix at one q-point with its ground state (12 atoms, 9 k-points, 633 empty bands, 150 eV screening cutoff): 13 s on 16 vCPUs (AMD EPYC).", "Our DFT code, DD-RSH-CAM single point (12 atoms, 32 k-points): 18 s on 16 vCPUs (AMD EPYC).", "Its runs, timed or not, include those on the perfect crystal, and any on an element, but not those behind its hull of competing phases."]}}